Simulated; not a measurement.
{"formula": "C5H6AgN3O3", "space_group": "P1", "property": "effective masses", "method": {"name": "r²SCAN+rVV10 without spin–orbit coupling or phonons, as the bare bands' conductivity masses, averaged over each edge's carriers at 300 K", "program": "The DFT code and BoltzTraP2 26.3.1"}, "notes": ["A carrier's mass is the harmonic mean over directions.", "The distance to the next band is the least at one k-point, among the states within 0.1 eV of the edge.", "Values are capped at 50 mₑ. A heavier mass is only rough, and the interpolation's noise can make it far too light.", "Coordinates of k are in the reciprocal axes of the conventional cell.", "The remaining notes are on the crystal's structure and ground state.", "r²SCAN+rVV10 puts Cu's and Ag's filled d levels too high, so such a compound's gap is typically 0.6 to 1.1 eV too narrow, and can close."], "caution": "Some of these results are doubtful; see the notes after them.", "values": {"electron_mass_mₑ": 3.1, "electron_masses_by_direction_mₑ": {"at 17° from [01−1]": 2.2, "at 3° from a": 2.4, "at 14° from [1−1−1]": 11}, "electron_mass_within_layers_mₑ": 3.6, "electron_density_of_states_mass_mₑ": 3.1, "effective_density_of_conduction_states_at_300_K_per_cm3": 1.4e+20, "conduction_bottom_at": "zone-boundary point k = (0, 0.5, 0)", "distance_to_the_next_conduction_band_eV": 0.09, "hole_mass_mₑ": 7.5, "hole_masses_by_direction_mₑ": {"at 3° from a": 2.8, "at 6° from b": 25, "at 6° from the normal to the ab plane": "over 50"}, "hole_mass_within_layers_mₑ": 24, "hole_density_of_states_mass_mₑ": 7.7, "effective_density_of_valence_states_at_300_K_per_cm3": 5.3e+20, "valence_top_at": "Γ", "distance_to_the_next_valence_band_eV": 0.02}, "structure": {"cell": {"a": 7.234, "b": 10.241, "c": 10.851, "alpha": 69.73, "beta": 72.23, "gamma": 90.59}, "sites": [["Ag", "1a", -0.0131, 0.0073, 0.0143], ["Ag", "1a", 0.0942, 0.4891, 0.9507], ["Ag", "1a", 0.3888, 0.514, 0.4822], ["Ag", "1a", 0.5578, 0.4804, 0.9228], ["C", "1a", 0.0045, 0.7045, 0.693], ["C", "1a", 0.1315, 0.3622, 0.3688], ["C", "1a", 0.1318, 0.4333, 0.2335], ["C", "1a", 0.1657, 0.2218, 0.4053], ["C", "1a", 0.1821, 0.2355, 0.1773], ["C", "1a", 0.1908, 0.1586, 0.3084], ["C", "1a", 0.3739, 0.8973, 0.8454], ["C", "1a", 0.3922, 0.9536, 0.7044], ["C", "1a", 0.409, 0.7589, 0.8994], ["C", "1a", 0.4467, 0.8709, 0.6251], ["C", "1a", 0.4847, 0.735, 0.6859], ["C", "1a", 0.6481, 0.4255, 0.1921], ["C", "1a", 0.6559, 0.2227, 0.1439], ["C", "1a", 0.6734, 0.3565, 0.3204], ["C", "1a", 0.68, 0.1463, 0.2701], ["C", "1a", 0.688, 0.2132, 0.3599], ["C", "1a", 0.8547, 0.8838, 0.8252], ["C", "1a", 0.886, 0.924, 0.6832], ["C", "1a", 0.9048, 0.7541, 0.8935], ["C", "1a", 0.9604, 0.8327, 0.6171], ["O", "1a", 0.0492, 0.2619, 0.9075], ["O", "1a", 0.1871, 0.2291, 0.7138], ["O", "1a", 0.2449, 0.4309, 0.7299], ["O", "1a", 0.4505, 0.7675, 0.3777], ["O", "1a", 0.3995, 0.6954, 0.223], ["O", "1a", 0.4835, 0.9174, 0.1711], ["O", "1a", 0.5249, 0.2556, 0.8671], ["O", "1a", 0.7059, 0.2262, 0.6801], ["O", "1a", 0.7375, 0.427, 0.7031], ["O", "1a", 0.9183, 0.6917, 0.4063], ["O", "1a", 0.88, 0.7215, 0.2079], ["O", "1a", 0.9723, 0.9012, 0.2488], ["N", "1a", 0.0993, 0.4308, 0.4628], ["N", "1a", 0.1546, 0.371, 0.1408], ["N", "1a", 0.1609, 0.3058, 0.7825], ["N", "1a", 0.3209, 0.9749, 0.9317], ["N", "1a", 0.4442, 0.7932, 0.2571], ["N", "1a", 0.4651, 0.6803, 0.8212], ["N", "1a", 0.6397, 0.3603, 0.1059], ["N", "1a", 0.6561, 0.3038, 0.7498], ["N", "1a", 0.6797, 0.4326, 0.4048], ["N", "1a", 0.7803, 0.9704, 0.8998], ["N", "1a", 0.9236, 0.7709, 0.2882], ["N", "1a", 0.9785, 0.6667, 0.8292], ["H", "1a", 0.0221, 0.3664, 0.5613], ["H", "1a", 0.0626, 0.6302, 0.6451], ["H", "1a", 0.034, 0.5194, 0.4355], ["H", "1a", 0.1084, 0.5428, 0.2004], ["H", "1a", 0.1714, 0.1649, 0.5087], ["H", "1a", 0.1989, 0.1895, 0.099], ["H", "1a", 0.2181, 0.0502, 0.3322], ["H", "1a", 0.3534, 0.933, 0.0215], ["H", "1a", 0.3649, 0.0608, 0.6596], ["H", "1a", 0.383, 0.0773, 0.8834], ["H", "1a", 0.3961, 0.7116, 1.0085], ["H", "1a", 0.4602, 0.9097, 0.516], ["H", "1a", 0.5331, 0.6686, 0.6262], ["H", "1a", 0.63, 0.536, 0.1604], ["H", "1a", 0.6454, 0.1736, 0.0722], ["H", "1a", 0.7221, 0.3776, 0.4873], ["H", "1a", 0.6665, 0.9217, 0.9897], ["H", "1a", 0.6923, 0.0354, 0.2961], ["H", "1a", 0.7072, 0.1564, 0.4592], ["H", "1a", 0.7619, 0.5289, 0.3496], ["H", "1a", 0.7408, 0.0587, 0.8396], ["H", "1a", 0.8481, 0.0243, 0.6273], ["H", "1a", 0.8876, 0.7217, 1.0031], ["H", "1a", 0.9805, 0.8575, 0.508]], "relaxed_in": "r²SCAN+rVV10", "starting_structure": "a measured one from the Crystallography Open Database"}, "ground_state": {"method": "r²SCAN+rVV10", "program": "dft", "energy_above_hull_meV_per_atom": 424, "magnetic_order": "none"}, "notes_on_the_results": {"notes": ["Holes, whose edge lies at Γ: 2.83 mₑ at 3° from a, 25.3 at 6° from b and over 180 at 6° from the normal to the ab plane, with a harmonic mean of 7.53. Within the layers the mass runs from 20.4 mₑ at 18° from c to 29.6 at 20° from the normal to the ac plane, with a harmonic mean of 24.1. Their density-of-states mass, with all bands and valleys, is 7.69 mₑ. At the edge's own wavevector, the next band lies 0.11 eV lower. Among the states within 0.1 eV of the edge, that vertical distance falls to about 0.02 eV.", "HSE06 puts the valence top at zone-boundary point k = (0, 0.5, 0), so the holes' masses may differ from these.", "With spin–orbit coupling the valence top is at a point near k = (0.04, −0.13, 0.29), so the holes' masses may differ from these.", "The remaining notes are on the crystal's structure and ground state.", "Its volume ends 6% smaller than in the measured structure from which it began. The calculation leaves out thermal and zero-point expansion."], "on_the_method": {"known_error": "We have no test on bands as narrow as its electrons' and holes', whose masses depend strongly on the functional, and whose real carriers often hop as small polarons."}}, "run_times": {"this_property": ["r²SCAN+rVV10 single point with band energies, 4 runs (72 atoms, 16 k-points): from 60 s (bands at 42 k-points) to 6.4 min (bands at 320 k-points) on 16 vCPUs (AMD EPYC), summing to 19 min.", "BoltzTraP2, band interpolation and Boltzmann transport (72 atoms, 10 bands, 303 irreducible k-points): 3 s on 4 vCPUs (AMD EPYC).", "Together these used 5.0 vCPU-hours."]}}